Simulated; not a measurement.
{"formula": "K2HgSnS4", "space_group": "C2", "property": "effective masses", "method": {"name": "r²SCAN+rVV10 without spin–orbit coupling or phonons, as the bare bands' conductivity masses, averaged over each edge's carriers at 300 K", "program": "The DFT code and BoltzTraP2 26.3.1", "known_error": "In our tests against HSE06 with spin–orbit coupling, r²SCAN's mean masses were 8% off for the electrons of 12 semiconductors and 13% off for the holes of nine, which were mostly too light."}, "notes": ["A carrier's mass is the harmonic mean over directions.", "The distance to the next band is the least at one k-point, among the states within 0.1 eV of the edge.", "Coordinates of k are in the reciprocal axes of the conventional cell.", "The remaining notes are on the crystal's structure and ground state.", "The gap in r²SCAN+rVV10 is typically 20 to 30% too narrow, by our tests."], "caution": "The crystal's structure or ground state is in some doubt; see the notes after the results.", "values": {"electron_mass_mₑ": 0.39, "electron_masses_by_direction_mₑ": {"at 19° from the normal to the ab plane": 0.25, "at 19° from a": 0.52, "along b": 0.57}, "electron_density_of_states_mass_mₑ": 0.4, "effective_density_of_conduction_states_at_300_K_per_cm3": 6.4e+18, "conduction_bottom_at": "Γ", "distance_to_the_next_conduction_band_eV": 1.15, "hole_mass_mₑ": 1.6, "hole_masses_by_direction_mₑ": {"at 14° from a": 1.1, "along b": 1.8, "at 14° from the normal to the ab plane": 2.5}, "hole_density_of_states_mass_mₑ": 1.6, "effective_density_of_valence_states_at_300_K_per_cm3": 5.1e+19, "valence_top_at": "zone-boundary point k = (0, 1, 0)", "distance_to_the_next_valence_band_eV": 0.3}, "structure": {"cell": {"a": 10.028, "b": 8.084, "c": 7.061, "beta": 131.51}, "sites": [["K", "2a", 0, 0, 0], ["K", "2b", 0, 0.8764, 0.5], ["Hg", "2a", 0, 0.5371, 0], ["Sn", "2b", 0, 0.3649, 0.5], ["S", "4c", 0.1685, 0.5462, 0.4454], ["S", "4c", 0.2023, 0.2273, 0.8935]], "relaxed_in": "r²SCAN+rVV10", "starting_structure": "a calculated one from the Alexandria database"}, "ground_state": {"method": "r²SCAN+rVV10", "program": "dft", "energy_above_hull_meV_per_atom": 0, "magnetic_order": "none"}, "notes_on_the_results": {"notes": ["The remaining notes are on the crystal's structure and ground state.", "The crystal's relaxation moved far from the starting structure."]}, "run_times": {"this_property": ["r²SCAN+rVV10 single point with band energies, 5 runs (8 atoms, 45 k-points): from 10 s (bands at 78 k-points) to 24 s (bands at 320 k-points) on 16 vCPUs (Intel Xeon), summing to 87 s.", "r²SCAN+rVV10 single point with band energies (8 atoms, 45 k-points, bands at 5 k-points): 14 s on 4 vCPUs (Intel Xeon).", "BoltzTraP2, band interpolation and Boltzmann transport (8 atoms, 3 bands, 559 irreducible k-points): 27 s on 4 vCPUs (AMD EPYC).", "Together these used 26 vCPU-minutes."]}}